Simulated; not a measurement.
{"formula": "CaSi(PO4)2", "space_group": "C2/m", "property": "surface energy and band edges", "of": {"face": "(0 0 1)", "termination": "half a plane of Ca, with O at 0.59 Å beneath it as cut"}, "method": {"name": "r²SCAN on a slab, with HSE06 for the band edges that are marked so", "program": "dft", "known_error": "In our tests on ten faces, ionisation energies were on average 0.4 eV off in HSE06 and 0.8 in r²SCAN, and up to 1.1 and 1.7 too low (MgO), and seven faces' affinities 0.3 and 0.4 eV off on average, and up to 0.9 and 1.2; the surface energy is untested."}, "notes": ["The cut leaves half of one plane on each side, and a face that ends in a whole plane can have very different values.", "The cut breaks 26.2 Ca–O (2.41 to 2.97 Å) bonds per nm², for the two new faces together.", "The slab is bare and stoichiometric. A learned potential (PET-OMat) chose its cut and starting positions, from which r²SCAN relaxed it, with its middle held. A reconstruction may have been missed.", "The remaining notes are on the crystal's structure and ground state.", "The gap in r²SCAN is typically 20 to 30% too narrow, by our tests."], "caution": "Some of these results are doubtful; see the notes after them.", "values": {"surface_energy_J_per_m2": 0.88, "ionisation_energy_eV": 5.08, "electron_affinity_eV": -1.31, "ionisation_energy_hse06_eV": 5.88, "electron_affinity_hse06_eV": -1.67, "tensile_surface_stress_averaged_over_directions_N_per_m": -0.4, "outer_atoms_move_out_from_slab_middle_A": {"Ca": -0.4}}, "structure": {"cell": {"a": 7.652, "b": 4.995, "c": 6.903, "beta": 93.08}, "sites": [["Ca", "2a", 0, 0, 0], ["Si", "2c", 0, 0, 0.5], ["P", "4i", 0.3628, 0, 0.7119], ["O", "4i", 0.2223, 0, 0.5475], ["O", "4i", 0.3015, 0, 0.9148], ["O", "8j", 0.0217, 0.2465, 0.313]], "relaxed_in": "r²SCAN", "starting_structure": "a calculated one from the Open Quantum Materials Database", "slab": {"atoms": 72, "thickness_A": 20.7, "surface_cell": {"a": 4.57, "b": 8.41, "gamma": 83.9}}}, "ground_state": {"method": "r²SCAN", "program": "dft", "energy_above_hull_meV_per_atom": 17, "magnetic_order": "none"}, "notes_on_the_results": {"notes": ["The slab's lowest empty level lies 2.0 eV below the crystal's conduction band. It isn't counted as a state of the face, since it is bound by under 0.7 eV, if at all, and so probably spreads into the vacuum.", "The gap is wider than any in our tests, so the band edges may be off by more than in those."]}, "run_times": {"this_property": ["The learned potential PET-OMat, first guess at the structure, which DFT may not use (12 atoms): 8 s on 4 vCPUs (Intel Xeon).", "The learned potential PET-OMat, screening and relaxations of candidate slabs, 3 runs (at most 128 atoms): from 2.2 min (1 face) to 9.6 min (12 faces) on 16 vCPUs (Intel Xeon), summing to 16 min.", "r²SCAN relaxation in a fixed cell, 6 runs (8 k-points, cell with vacuum): from 19 s (48 atoms, 5 steps) to 99 s (72 atoms, 7 steps) on 16 vCPUs, summing to 4.6 min.", "r²SCAN single point, 10 runs: from 7 s (48 atoms, 6 k-points, cell with vacuum) to 24 s (72 atoms, 15 k-points, cell with vacuum) on 16 vCPUs, summing to 2.8 min.", "r²SCAN single point, 2 runs (12 atoms): 12 s (90 k-points) and 14 s (100 k-points) on 4 vCPUs (Intel Xeon).", "r²SCAN single point with band energies, 3 runs (72 atoms, cell with vacuum): from 49 s to 59 s (both of those: 10 k-points, bands at 22 k-points) on 16 vCPUs, summing to 2.6 min.", "r²SCAN single point with band energies, 2 runs (12 atoms, bands at 1 k-point): 8 s (48 k-points) and 9 s (63 k-points) on 4 vCPUs (Intel Xeon).", "HSE06 single point with band energies (12 atoms, 48 k-points, bands at 2 k-points): 11 s on 16 vCPUs (Intel Xeon).", "HSE06 single point, 3 runs (48 atoms, 6 k-points, cell with vacuum): 34 to 54 s each on 16 vCPUs, summing to 2.2 min.", "Together these used 7.6 vCPU-hours.", "These runs were for 3 cuts of its faces together."]}}